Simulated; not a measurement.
{"fragment": "C2H5", "formula": "C2H5", "face": "TiN(100)", "about": "Part of a network of reactions for the thermal atomic layer deposition of TiN on itself. The slab was cut from the crystal at rev-vdW-DF2's lattice (a = 4.230 Å), and is 6.4 Å thick, with its lowest 50% of atoms held and N and Ti outermost. In rev-vdW-DF2 it had the lowest surface energy of 6 endings with the film's own formula, of 6 low-index faces that aren't polar, each in its smallest cell. In rev-vdW-DF2's tests of this slab with Cl, CO and an adatom, a finer k-mesh than the energies' moved an energy of adsorption by up to 0.03 eV (1.4%), a wider cell (where the site was the same) by 0.010 eV (0.5%), and more held layers by 0.12 eV (6.2%), where the percentages are of those energies' mean size. Its low work function can bring the program's warning of density in the vacuum, but 7.5 Å more vacuum moved the energies of NH₃, NH₂ and Br by under 0.001 eV (0.1% of their binding). Vibrations are taken on a rigid slab, so by the reduced mass the stretch of a bond to one of its N, other than H's, can be a quarter or more too low.", "method": "Plane-wave PAW DFT. rev-vdW-DF2 made the structures and vibrations, from starts that learned potentials proposed, and r²SCAN+rVV10, optB88-vdW and RPBE are single points on those structures. optB88-vdW is close kin to rev-vdW-DF2, so their agreement shows little, and RPBE has no dispersion, so it binds large fragments too weakly. A star marks what is adsorbed. Each fragment is alone in its cell on a clean face, where a film that grows is crowded and rough. Energies are electronic, with no zero-point energy unless they say so. The slab is Ti48N48, with its lowest 48 atoms held, in a cell of 1.07 nm² by 22.5 Å, with a dipole correction. Its k-mesh is 2×2 shifted for structures and 3×3 for energies, which are extrapolated from a Gaussian smearing of 0.2 eV. Each energy had a search for lower electronic states. rev-vdW-DF2's also tested for a magnet, and the other methods have spin only where it found one. Free molecules and solids were relaxed in rev-vdW-DF2 too, in cells and meshes of their own, and each method has one cutoff for them and the slab. Atoms count as bonded within 1.22 times the sum of their covalent radii plus 0.1 Å, and hollows of different stacking aren't told apart. Wavenumbers are with the slab held still, so by the reduced mass the stretch of a bond to one of its atoms is too low, by up to about half where that atom is much the lighter.", "search": "The learned potential PET-MAD relaxed 40 starts, which were made by docking it at random sites. It then tried 16 changes to the lowest. Another learned potential relaxed 96 more starts. DFT relaxed 3 of the proposed structures.", "known_errors": ["Against 9 binding energies of H, O and small molecules on Ru, Rh and Ir, derived from measurements, the mean absolute error was 0.33 eV (29% of the mean size) in rev-vdW-DF2, 0.49 (43%) in r²SCAN+rVV10, 0.33 (29%) in optB88-vdW and 0.29 (25%) in RPBE. In rev-vdW-DF2, all of them were too strong. RPBE's error is mostly that of NH₃ and two alkanes, which it binds too weakly or not at all. In rev-vdW-DF2, 7 differences between them of over 0.2 eV (0.61 on average) were 25% off, and 100% had the right sign. So rev-vdW-DF2 missed our pass mark (0.2 eV and 25%, with differences under 50% off and 85% right in sign). Trends between faces are barely tested. No measured case had a halogen, a precursor or a large ligand, or was on Mo or a compound.", "A random 75 early fragments were searched again, about three times as hard and from another seed. In rev-vdW-DF2 that found a state over 0.1 eV lower (3% of a mean formation energy) in 6 of them, by at most 0.8 eV. The larger ones among them had had about 50 to 65 starts on PET-MAD, where later ones have 112."], "formation_energy_eV": {"reaction": "2 CH4(g) → C2H5* + 1.5 H2(g)", "rev-vdW-DF2": 1.26, "r²SCAN+rVV10": 1.19, "optB88-vdW": 1.14, "RPBE": 1.89, "range": "0.75 eV, 55% of their mean size (0.12 eV without RPBE)", "signs": "agree"}, "in_rev-vdW-DF2": {"bonded": "C to 1 Ti", "bonds_to_the_slab_Å": {"C1–Ti(s)": [2.19]}, "own_bonds_Å": {"C1–H2": 1.11, "C1–H3": 1.11, "C1–C4": 1.53, "C4–H5": 1.1, "C4–H6": 1.11, "C4–H7": 1.11}, "bader_charge_e": -0.53, "bader_charges_e": {"C1": -0.34, "H2": -0.05, "H3": -0.04, "C4": 0.03, "H5": -0.03, "H6": -0.02, "H7": -0.07}, "work_function_eV": {"clean": 3.17, "with_it": 3.56}, "d_band_centre_of_the_bonded_atoms_when_clean_eV": 0.79, "largest_move_of_a_slab_atom_Å": 0.25, "wavenumbers_cm-1": "74 89 111 229 240 382 505 849 881 977 1095 1191 1329 1387 1426 1453 2819 2882 2906 2924 2958", "structure_Å": "C1 0.00 0.00 2.28; H2 -1.03 0.24 2.60; H3 0.23 -0.99 2.71; C4 0.97 1.05 2.82; H5 2.02 0.77 2.63; H6 0.88 1.23 3.91; H7 0.80 2.04 2.35; Ti(s) -0.08 -0.22 0.10"}, "run_times": ["a search for a fragment's poses with the learned potential PET-MAD (103 atoms): 303 s on 16 vCPUs (Intel Xeon).", "relaxations with a learned potential, and not DFT (103 atoms): 12 s on one shared H100.", "rev-vdW-DF2 relaxation of a slab, 4 runs (96 to 103 atoms): 72 to 279 s each on 16 vCPUs (Intel Xeon).", "rev-vdW-DF2 single point on a slab, with a search for lower electronic states, 3 runs (96 to 103 atoms): 50 to 342 s each on 16 vCPUs (AMD EPYC, Intel Xeon).", "r²SCAN+rVV10 single point on a slab, with a search for lower electronic states, 2 runs (96 to 103 atoms): 131 to 178 s each on 16 vCPUs (AMD EPYC).", "optB88-vdW single point on a slab, with a search for lower electronic states, 2 runs (96 to 103 atoms): 64 to 105 s each on 16 vCPUs (AMD EPYC, Intel Xeon).", "RPBE single point on a slab, with a search for lower electronic states, 2 runs (96 to 103 atoms): 47 to 55 s each on 16 vCPUs (AMD EPYC, Intel Xeon).", "rev-vdW-DF2 force constants of an adsorbate by finite differences in the DFT code, 2 runs (103 atoms): 709 to 792 s each on 16 vCPUs (Intel Xeon)."]}